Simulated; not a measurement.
{"formula": "GaSe2", "space_group": "P-1", "property": "infrared spectrum", "method": {"name": "r²SCAN+rVV10, from the harmonic vibrations at Γ and the Born charges, with the response to a field in r²SCAN", "program": "dft", "known_error": "In our tests of r²SCAN on 200 measured infrared and Raman lines of 41 crystals, half of the frequencies were within 1.6% and nine in ten within 7%, soft ones worst, but no intensity was compared with a measurement."}, "notes": ["By symmetry, the optical modes are 9Ag, seen in Raman spectra alone; and 6Au, seen in infrared spectra alone.", "Only a few kinds of bond are examined in naming a mode's motion, so it may also stretch others.", "The lines are at their harmonic, transverse frequencies. Stability away from Γ wasn't calculated. Intensities are areas, averaged over directions and for a mole of the formula as it's written. A relative one has the largest as 100, and is null where symmetry forbids the line. Only the main shares of the kinetic energy are given."], "caution": "The crystal's structure or ground state is in some doubt; see the notes after the results.", "values": {"infrared_active_lines": 6, "strongest_line_cm-1": 190, "its_intensity_km_per_mol": 179, "total_intensity_km_per_mol": 433, "highest_polar_longitudinal_frequency_cm-1": 309, "lines": [{"frequency_cm-1": 32, "symmetry": "Au", "relative_intensity": 3, "raman_active": false, "kinetic_energy": "Se 82%, Ga 18%"}, {"frequency_cm-1": 50, "symmetry": "Ag", "relative_intensity": null, "raman_active": true, "kinetic_energy": "Se 63%, Ga 37%"}, {"frequency_cm-1": 76, "symmetry": "Au", "relative_intensity": 0, "raman_active": false, "kinetic_energy": "Se 87%"}, {"frequency_cm-1": 84, "symmetry": "Ag", "relative_intensity": null, "raman_active": true, "kinetic_energy": "Se 93%"}, {"frequency_cm-1": 91, "symmetry": "Ag", "relative_intensity": null, "raman_active": true, "kinetic_energy": "Se 53%, Ga 47%"}, {"frequency_cm-1": 142, "symmetry": "Ag", "relative_intensity": null, "raman_active": true, "kinetic_energy": "Se 51%, Ga 49%"}, {"frequency_cm-1": 168, "symmetry": "Au", "relative_intensity": 15, "raman_active": false, "kinetic_energy": "Se 90%"}, {"frequency_cm-1": 183, "symmetry": "Ag", "relative_intensity": null, "raman_active": true, "kinetic_energy": "Se 61%, Ga 39%", "motion": "stretches Ga–Se"}, {"frequency_cm-1": 190, "symmetry": "Au", "relative_intensity": 100, "raman_active": false, "kinetic_energy": "Se 51%, Ga 49%", "motion": "stretches Ga–Se"}, {"frequency_cm-1": 196, "symmetry": "Ag", "relative_intensity": null, "raman_active": true, "kinetic_energy": "Se 56%, Ga 44%", "motion": "stretches Ga–Se"}, {"frequency_cm-1": 209, "symmetry": "Ag", "relative_intensity": null, "raman_active": true, "kinetic_energy": "Se 90%", "motion": "stretches Ga–Se"}, {"frequency_cm-1": 244, "symmetry": "Au", "relative_intensity": 58, "raman_active": false, "kinetic_energy": "Ga 54%, Se 46%", "motion": "stretches Ga–Se"}, {"frequency_cm-1": 268, "symmetry": "Ag", "relative_intensity": null, "raman_active": true, "kinetic_energy": "Se 100%", "motion": "stretches Se–Se"}, {"frequency_cm-1": 287, "symmetry": "Au", "relative_intensity": 66, "raman_active": false, "kinetic_energy": "Ga 64%, Se 36%", "motion": "stretches Ga–Se"}, {"frequency_cm-1": 316, "symmetry": "Ag", "relative_intensity": null, "raman_active": true, "kinetic_energy": "Ga 67%, Se 33%", "motion": "stretches Ga–Se"}]}, "structure": {"cell": {"a": 3.828, "b": 6.306, "c": 7.015, "alpha": 109.19, "beta": 90.65, "gamma": 91.36}, "sites": [["Ga", "2i", 0.2298, 0.3238, 0.3395], ["Se", "2i", 0.1189, 0.1734, -0.0078], ["Se", "2i", 0.2711, 0.7396, 0.4638]], "relaxed_in": "r²SCAN+rVV10", "starting_structure": "a calculated one from the Alexandria database"}, "ground_state": {"method": "r²SCAN+rVV10", "program": "dft", "energy_above_hull_meV_per_atom": 105, "magnetic_order": "none"}, "notes_on_the_results": {"notes": ["The Born charges, as means over directions and each element's atoms, are 2.43 for Ga and −1.21 for Se. A line's dipole needn't follow from the mean Born charges, since their principal values run from 1.26 to 3.30 for Ga and from −2.47 to −0.26 for Se.", "The remaining notes are on the crystal's structure and ground state.", "At its size, the gap in r²SCAN+rVV10 is typically 20 to 40% too narrow, by our tests, and can be under half the real one."]}, "run_times": {"this_property": ["r²SCAN+rVV10 finite-difference Γ-point phonons with their ground state (6 atoms, 140 k-points): 2.2 min on 16 vCPUs (Intel Xeon).", "r²SCAN DFPT permittivity and Born charges with their ground state (6 atoms, 140 k-points, further k-points of its own for the field's response): 39 s on 16 vCPUs (AMD EPYC).", "Together these used 46 vCPU-minutes."]}}